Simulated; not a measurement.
{"formula": "Cu5(C2H2N3)2(C8H4O4)2(OH)4·2H2O", "space_group": "P-1", "property": "a calculation that gave no result", "of": {"calculation": "magnetocrystalline anisotropy", "settings": {"functional": "r2SCAN", "self-consistent": false}}, "method": {"name": "magnetocrystalline anisotropy, for the crystal as relaxed in r²SCAN+rVV10", "program": "dft"}, "notes": ["The remaining notes are on the crystal's structure and ground state.", "r²SCAN binds monovalent Cu in oxides too weakly against divalent Cu and the metal, by about 0.1 eV for each Cu atom in our test against measurement. So it makes Cu₂O unstable against CuO and Cu, though the real one is stable.", "Without a U, the gap in r²SCAN+rVV10 of a compound with moments on an open d shell can be several times too narrow.", "r²SCAN+rVV10 can choose the wrong magnetic order, or give one to a crystal that really has none."], "caution": "The crystal's structure or ground state is in some doubt; see the notes after the results.", "structure": {"cell": {"a": 8.267, "b": 8.166, "c": 10.127, "alpha": 114.1, "beta": 94.03, "gamma": 94.68}, "sites": [["Cu", "1a", 0, 0, 0], ["Cu", "2i", 0.2121, 0.2581, 0.8753], ["Cu", "2i", 0.3837, 0.6535, 0.0124], ["C", "2i", 0.0093, 0.7132, 0.6637], ["C", "2i", 0.0336, 0.416, 0.284], ["C", "2i", 0.0978, 0.2607, 0.436], ["C", "2i", 0.095, 0.5398, 0.8027], ["C", "2i", 0.1888, 0.5166, 0.3282], ["C", "2i", 0.2481, 0.3664, 0.4854], ["C", "2i", 0.258, 0.6369, 0.2616], ["C", "2i", 0.2932, 0.493, 0.4314], ["C", "2i", 0.3372, 0.07, 0.1735], ["C", "2i", 0.4863, 0.1598, 0.1733], ["O", "2i", 0.0125, 0.1338, 0.8836], ["O", "2i", 0.0923, 0.3749, 0.7768], ["O", "2i", 0.1996, 0.6686, 0.8875], ["O", "2i", 0.2301, 0.5784, 0.1229], ["O", "2i", 0.3319, 0.0115, 0.6307], ["O", "2i", 0.3497, 0.7783, 0.341], ["O", "2i", 0.4268, 0.3656, 0.8708], ["N", "2i", 0.2336, 0.0811, 0.0698], ["N", "2i", 0.3146, 0.1709, 0.0081], ["N", "2i", 0.4671, 0.2207, 0.069], ["H", "2i", 0.0629, 0.1609, 0.477], ["H", "2i", 0.0724, 0.7883, 0.1051], ["H", "2i", 0.1291, 0.791, 0.6984], ["H", "2i", 0.321, 0.9222, 0.5296], ["H", "2i", 0.2992, 0.0037, 0.2409], ["H", "2i", 0.3307, 0.3477, 0.5649], ["H", "2i", 0.4111, 0.5744, 0.4677], ["H", "2i", 0.3987, 0.8202, 0.7622], ["H", "2i", 0.4447, 0.0651, 0.6478], ["H", "2i", 0.4492, 0.3354, 0.7718]], "relaxed_in": "r²SCAN+rVV10", "starting_structure": "a measured one from the Crystallography Open Database"}, "ground_state": {"method": "r²SCAN+rVV10", "program": "dft", "energy_above_hull_meV_per_atom": 230, "magnetic_order": "ferrimagnetic", "kind_of_order_is_decided_in_this_method": false}, "notes_on_the_results": {"notes": ["The anisotropy is not settled, since second variation couldn't be solved, and self-consistent runs alone aren't made for an order of so low a symmetry. The finest k-mesh has 18 points, with a smearing of 0.05 eV.", "The remaining notes are on the crystal's structure and ground state.", "The magnetic order is undecided, since the lowest states are too close to rank with confidence."]}, "run_times": {"this_calculation": ["r²SCAN single point with force-theorem magnetic anisotropy, stopped by an error (65 atoms, 18 k-points, spin-polarised): 1.9 min on 16 vCPUs (AMD EPYC).", "r²SCAN single point (65 atoms, 18 k-points, spin-polarised): 62 s on 16 vCPUs (AMD EPYC).", "pymatgen, Ewald sums of magnetic dipoles: 1 s on 4 vCPUs (AMD EPYC).", "Together these used 47 vCPU-minutes."]}}